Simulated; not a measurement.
{"formula": "PbSc2S4", "space_group": "Pnma", "property": "band gap", "method": {"name": "HSE06, without phonons or spin–orbit coupling, but for the values that name the coupling", "program": "dft", "known_error": "In our tests on 56 compounds of Tl, Pb or Bi, HSE06 without spin–orbit coupling missed the measured gap by 0.5 eV on average, and was usually too wide."}, "notes": ["The change that spin–orbit coupling makes to the gap is from HSE06 made self-consistent with it.", "In our tests on 16 gaps under 4 eV, HSE06 with the coupling was 0.2 eV narrower than measured on average, and it can be 1 eV narrower in an ionic crystal.", "Coordinates of k are in the reciprocal axes of the conventional cell."], "values": {"band_gap_eV": 2.4, "gap_type": "indirect", "valence_top_at": "Γ", "conduction_bottom_at": "zone-boundary point k = (0, 0.5, 0)", "least_direct_gap_eV": 2.61, "least_direct_gap_at": "Γ", "band_gap_with_spin_orbit_eV": 2.19, "least_direct_gap_with_spin_orbit_eV": 2.56}, "structure": {"cell": {"a": 11.753, "b": 3.768, "c": 13.714}, "sites": [["Pb", "4c", 0.2431, 0.25, 0.1705], ["Sc", "4c", 0.0572, 0.25, 0.3885], ["Sc", "4c", 0.083, 0.25, 0.9038], ["S", "4c", 0.0874, 0.25, 0.5725], ["S", "4c", 0.2975, 0.25, 0.8422], ["S", "4c", 0.3789, 0.25, 0.5294], ["S", "4c", 0.4664, 0.25, 0.2841]], "relaxed_in": "r²SCAN", "starting_structure": "a measured one from the Crystallography Open Database"}, "ground_state": {"method": "r²SCAN", "program": "dft", "energy_above_hull_meV_per_atom": 0, "band_gap_eV": 1.91, "band_gap_with_spin_orbit_eV": 1.74, "magnetic_order": "none"}, "run_times": {"this_property": ["HSE06 single point with band energies (28 atoms, 24 k-points, bands at 4 k-points): 33 s on 32 vCPUs (AMD EPYC).", "HSE06 single point with band energies (28 atoms, 6 k-points, bands at 2 k-points): 24 s on 16 vCPUs (AMD EPYC).", "HSE06+SOC single point with band energies (28 atoms, 6 k-points, bands at 2 k-points): 79 s on 32 vCPUs (AMD EPYC).", "Together these used 66 vCPU-minutes."]}}